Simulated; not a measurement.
{"formula": "LaY3Pt2", "space_group": "Pmc2_1", "property": "orbital make-up of the electronic states", "method": {"name": "r²SCAN, with Löwdin's projections of the states", "program": "our DFT code", "known_error": "In our tests on 61 crystals, our DFT code and VASP agreed within 0.05 eV on a centre and 1 point on a share nine times in ten, but another choice of orbitals often changes a share by 10 to 60% of itself, and typically moves a centre by 0.1 eV, or by 0.3 for an early metal's d and 0.7 for a metal's p."}, "notes": ["Our DFT code projects the states on free atoms' orbitals, made orthogonal by Löwdin's method, and our own script averages over energy, so counts and shares are approximate.", "A shell's centre is the mean energy of the middle 80% of its filled states, over all its element's atoms, and its marks are the means around their 10% and 90% points. Its count includes its share of the bonds, so a formally empty shell has one too.", "Energies are from the Fermi level, and states are counted down to −12 eV, or −17 for La 5d and Y 4d. A shell may have gaps between its marks, so its centre is a mean and needn't be a level. Weight in a distant band can pull a mark far out, and the centre too.", "Densities of states are of both spins, and are converged to about 5%, except beside narrow peaks and in dips. Those at the Fermi level are averaged over about 0.1 eV, so beside a steep edge they take in its tail.", "The rest of the states lies in shells that aren't named, such as most elements' outer s, or in no orbital, as between the atoms. Most metals' empty p shells aren't projected on, so their neighbours' counts and shares take in part of that weight.", "The d shells of La and Y are wide enough to take in part of the neighbours' states, so their weight in the filled states and at the Fermi level can be too high.", "The f shell of La is empty in the free atom, so its count is mixed in from other states, and its weight in the filled states and at the Fermi level depends much on the projection.", "These states are calculated without spin–orbit coupling, which would split Pt 5d."], "values": {"filled_shells": {"La 5d": {"electrons_per_atom": 2.3, "centre_eV": -1.89, "lower_mark_eV": -4.2, "upper_mark_eV": -0.2}, "La 4f": {"electrons_per_atom": 0.2, "centre_eV": -2.05, "lower_mark_eV": -3.8, "upper_mark_eV": -0.2}, "Y 4d": {"electrons_per_atom": 2.0, "centre_eV": -1.92, "lower_mark_eV": -4.1, "upper_mark_eV": -0.2}, "Pt 5d": {"electrons_per_atom": 8.9, "centre_eV": -3.56, "lower_mark_eV": -3.9, "upper_mark_eV": -3.2}}, "states_at_the_fermi_level_per_eV_per_atom": 0.86, "mean_states_per_eV_per_atom_in_ranges_from_the_fermi_level": {"−1.5 to 0 eV": 0.69, "−0.3 to 0 eV": 0.94, "0 to 0.3 eV": 0.82, "0 to 1.5 eV": 0.93}, "shares_at_the_fermi_level_percent": {"Y 4d": 50, "La 5d": 22, "Pt 5d": 5, "La 4f": 2, "the rest": 21}, "states_at_the_fermi_level_per_eV_per_atom_of_its_element": {"La 5d": 1.12, "La 4f": 0.092, "Y 4d": 0.87, "Pt 5d": 0.13}}, "structure": {"cell": {"a": 4.853, "b": 8.93, "c": 7.219}, "sites": [["La", "2a", 0, 0.0821, 0], ["Y", "2a", 0, 0.3405, 0.3643], ["Y", "2b", 0.5, 0.1752, 0.6444], ["Y", "2b", 0.5, 0.4212, 0.0155], ["Pt", "2a", 0, 0.3419, 0.7623], ["Pt", "2b", 0.5, 0.1678, 0.2552]], "relaxed_in": "r²SCAN", "starting_structure": "a calculated one from the Alexandria database"}, "ground_state": {"method": "r²SCAN", "program": "our DFT code", "energy_above_hull_meV_per_atom": 11, "magnetic_order": "none"}, "notes_on_the_results": {"notes": ["Within 1.5 eV of the Fermi level the density of states, per eV and atom and averaged over about 0.1 eV, is highest (1.80) at +1.35 eV. Within 1.5 eV of the Fermi level it is lowest (0.39) at −0.85 eV."]}, "run_times": {"this_property": ["Our DFT code, r²SCAN single point with density of states (12 atoms, 160 k-points, 1,008-point k-mesh for the density of states): 71 s on 16 vCPUs (AMD EPYC)."]}}